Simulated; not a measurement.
{"formula": "Zn3Cr4(PO4)6", "space_group": "P-1", "property": "orbital make-up of the electronic states", "method": {"name": "r²SCAN+U (U = 1 eV on Cr), with Löwdin's projections of the states", "program": "our DFT code", "known_error": "In our tests on eleven compounds of Cr to Ni, VASP's U, which acts on other orbitals than our DFT code's, gave the d states 1 to 9 points more of the valence edge, in one made the lowest empty state another band's, and moved the d states' centre up by up to 0.4 eV and the anion's p down by up to 0.6 in the five where those were compared, while another choice of orbitals often changes a share by 10 to 60% of itself."}, "notes": ["Our DFT code projects the states on free atoms' orbitals, made orthogonal by Löwdin's method, and our own script averages over energy, so counts and shares are approximate.", "A shell's centre is the mean energy of the middle 80% of its filled states, over all its element's atoms, and its marks are the means around their 10% and 90% points. Its count includes its share of the bonds, so a formally empty shell has one too.", "What a shell has below the lowest energy that is counted, as in the 2s bands of N, O and F, is left out, so its count can be short.", "In our tests against measurement (in arXiv:1505.05245 and arXiv:2007.11150), r²SCAN put the d states of Zn and Cd 1.6 to 3.2 eV too high.", "Energies are from the valence-band top, and states are counted down to −12 eV, or −17 for Zn 3d. A shell may have gaps between its marks, so its centre is a mean and needn't be a level. Weight in a distant band can pull a mark far out, and the centre too.", "The U lowers the filled states of the shell that it acts on and raises the empty ones, so these figures depend on its size.", "The shares of the highest filled and the lowest empty state are means over any states that are degenerate with them. Those within 0.3 eV can differ, since a flatter band nearby can outweigh that state.", "The rest of the states lies in shells that aren't named, such as most elements' outer s, or in no orbital, as between the atoms. Most metals' empty p shells aren't projected on, so their neighbours' counts and shares take in part of that weight.", "The remaining notes are on the crystal's structure and ground state.", "In our tests on oxides, the gap in r²SCAN with a U missed measured ones by 0.5 eV on average, and was about as often too wide as too narrow.", "r²SCAN+U can choose the wrong magnetic order, or give one to a crystal that really has none."], "values": {"filled_shells": {"Zn 3d": {"electrons_per_atom": 9.9, "centre_eV": -4.71, "lower_mark_eV": -6.1, "upper_mark_eV": -2.8}, "Cr 3d": {"electrons_per_atom": 4.0, "centre_eV": -2.51, "lower_mark_eV": -6.3, "upper_mark_eV": -0.4}, "P 3p": {"electrons_per_atom": 1.0, "centre_eV": -6.02, "lower_mark_eV": -7.5, "upper_mark_eV": -2.7}, "O 2p": {"electrons_per_atom": 5.1, "centre_eV": -3.84, "lower_mark_eV": -7.5, "upper_mark_eV": -1.2}}, "shares_within_0.3_eV_of_the_valence_band_top_percent": {"O 2p": 57, "Cr 3d": 38, "Zn 3d": 1, "P 3p": 1, "the rest": 3}, "shares_within_0.3_eV_of_the_conduction_band_bottom_percent": {"Cr 3d": 72, "O 2p": 15, "P 3p": 2, "the rest": 12}, "shares_of_the_highest_filled_state_percent": {"O 2p": 54, "Cr 3d": 42, "P 3p": 1, "the rest": 3}, "shares_of_the_lowest_empty_state_percent": {"Cr 3d": 73, "O 2p": 13, "P 3p": 2, "the rest": 12}}, "structure": {"cell": {"a": 6.293, "b": 7.837, "c": 9.277, "alpha": 105.43, "beta": 108.04, "gamma": 101.44}, "sites": [["Zn", "1a", 0, 0, 0], ["Zn", "2i", 0.2907, 0.8138, 0.2951], ["Cr", "2i", 0.0489, 0.7149, 0.5228], ["Cr", "2i", 0.3819, 0.4582, 0.1089], ["P", "2i", 0.0939, 0.5977, 0.8342], ["P", "2i", 0.2247, 0.1468, 0.7654], ["P", "2i", 0.3942, 0.2347, 0.3679], ["O", "2i", 0.0132, 0.187, 0.6554], ["O", "2i", 0.0718, 0.549, 0.6552], ["O", "2i", 0.1204, 0.5333, 0.1589], ["O", "2i", 0.1177, 0.7952, 0.9165], ["O", "2i", 0.2092, 0.9457, 0.702], ["O", "2i", 0.2234, 0.2003, 0.9393], ["O", "2i", 0.2472, 0.2865, 0.4642], ["O", "2i", 0.2745, 0.0356, 0.2397], ["O", "2i", 0.3151, 0.5445, 0.9194], ["O", "2i", 0.3677, 0.7564, 0.5051], ["O", "2i", 0.4473, 0.368, 0.2826], ["O", "2i", 0.4552, 0.2678, 0.7683]], "relaxed_in": "r²SCAN+U (U = 1 eV on Cr)", "starting_structure": "a calculated one from the Open Quantum Materials Database"}, "ground_state": {"method": "r²SCAN+U", "program": "our DFT code", "energy_above_hull_meV_per_atom": 0, "magnetic_order": "antiferromagnetic"}, "run_times": {"this_property": ["Our DFT code, r²SCAN+U single point with density of states (74 atoms, 36 k-points, 270-point k-mesh for the density of states, spin-polarised): 11 min on 16 vCPUs (AMD EPYC)."]}}